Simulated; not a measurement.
{"formula": "Pd8Au2B", "space_group": "Imm2", "property": "Mössbauer parameters", "of": {"nucleus": "197Au"}, "method": {"name": "r²SCAN", "program": "dft", "known_error": "Those of linear gold(I) were 11 to 38% too small, and those of square-planar gold(III) up to 1.9 mm/s off, most of all where the measured one is near zero."}, "notes": ["Spin–orbit coupling is left out, which can move the gradients at and beside Au. In our tests it moved some heavy elements' by next to nothing, and Bi's in Bi₂Se₃ by over half."], "structure": {"cell": {"a": 5.508, "b": 12.652, "c": 4.706}, "sites": [["Pd", "4c", 0.2514, 0, 0], ["Pd", "4d", 0, 0.1905, 0.0009], ["Pd", "8e", 0.2498, 0.1126, 0.5044], ["Au", "4d", 0, 0.3084, 0.5018], ["B", "2a", 0, 0, 0.3386]], "relaxed_in": "r²SCAN", "starting_structure": "a calculated one from the Alexandria database"}, "values": {"sites": {"Au": {"isomer_shift_mm_per_s": null, "quadrupole_splitting_mm_per_s": 0.16, "Vzz_1e21_V_per_m2": 1.5, "asymmetry": 0.34, "Vzz_axis": "along c"}}}, "ground_state": {"method": "r²SCAN", "program": "dft", "energy_above_hull_meV_per_atom": 48, "magnetic_order": "none"}, "notes_on_the_results": {"notes": ["The parameters are for atoms at rest. Velocities are for the γ ray of 77.3 keV. The splitting has the sign of eQVzz, for the ground level's tabulated quadrupole moment Q of +547 mb (Stone, IAEA, INDC(NDS)-0833, 2021).", "At Au the isomer shift comes out as +1.25 mm/s.", "At Au, a coarser mesh of k-points changes the quadrupole splitting by 0.03 mm/s.", "By Löwdin's projections in the DFT code, Au's d orbitals hold 9.71 electrons, and dxy + dx²−y² − (dxz + dyz)/2 − dz² is −0.02, with z along the axis of Vzz. These counts move charge from anions to cations, so they compare only between sites with like neighbours, and to about 0.03 electron. A positive imbalance makes Vzz more positive, but uneven p orbitals, which aren't counted, often outweigh it.", "The isomer shift is against a source in Pt, from the density at the nucleus by a straight line that is fitted to the measured shifts of 12 sites. It misses those by nearly a fifth of their range, so the shift isn't given as a value."]}, "run_times": {"this_property": ["r²SCAN single point with electric field gradients (11 atoms, 1,125 k-points): 74 s on 4 vCPUs (Intel Xeon).", "r²SCAN single point with electric field gradients on a coarser k-mesh as a check (11 atoms, 576 k-points): 95 s on 4 vCPUs (Intel Xeon).", "r²SCAN single point (11 atoms, 576 k-points): 2.2 min on 4 vCPUs (Intel Xeon).", "Together these used 20 vCPU-minutes."]}}